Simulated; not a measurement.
{"formula": "TiNi3", "space_group": "P6_3/mmc", "property": "relaxed structure and ground state", "method": {"name": "rVV10", "program": "VASP 6.6.1", "in_general": "The crystal is relaxed with density functional theory in VASP, a plane-wave PAW code, using rVV10, a nonlocal van der Waals functional, with spin. DFT starts from a learned potential's guess (PET-MAD or PET-OMat) where that lies near the starting structure, and from the starting structure too where the guess goes far. A few collinear magnetic orders are tried wherever a moment survives, and the relaxation keeps the starting symmetry unless such an order lowers it. All this is at 0 K, for perfectly ordered crystals, without zero-point energy, spin–orbit coupling or a Hubbard U. VASP gives the energies, forces and stresses, and our own optimiser moves the atoms and the cell, with the stress corrected for the finite cutoff."}, "values": {"volume_Å3_per_atom": 11.92, "density_g_per_cm3": 7.8, "formation_energy_eV_per_atom": -0.489, "band_gap_eV": 0.0, "magnetic_order": "none"}, "structure": {"cell": {"a": 5.128, "c": 8.372}, "sites": [["Ti", "2a", 0, 0, 0], ["Ti", "2c", "1/3", "2/3", 0.25], ["Ni", "6g", 0.5, 0, 0], ["Ni", "6h", 0.8285, 0.657, 0.25]], "relaxed_in": "rVV10", "starting_structure": "a measured one from the Crystallography Open Database", "before_relaxation": {"space_group": "P6_3/mmc", "cell": {"a": 5.096, "c": 8.304}, "sites": [["Ti", "2a", 0, 0, 0], ["Ti", "2c", "1/3", "2/3", 0.25], ["Ni", "6g", 0.5, 0, 0], ["Ni", "6h", 0.8334, 0.6668, 0.25]]}}, "measured": ["Measured at an unlisted temperature: a = 5.096 Å and c = 8.304 Å (Zeitschrift für Kristallographie 101, 78, 1939; COD 1010452). Cells that old were often given in kX units, and so may be 0.2% too short. The relaxed volume is 2.1% larger. In the measured cell, the relaxed fractional coordinates put every atom within 0.05 Å of its measured place."], "notes_on_the_results": {"notes": ["Relaxed TiNi₃: space group P6_3/mmc, 16 atoms in the primitive cell, 11.92 Å³ per atom, 7.80 g/cm³", "Neighbours: Ti1 has 12 Ni (6 at 2.56 and 6 at 2.59 Å) [cuboctahedron]. Ti2 has 12 Ni at 2.56 Å [anticuboctahedron]. Ni1 has 8 Ni (4 at 2.55 and 4 at 2.56 Å) and 4 Ti at 2.56 Å [cuboctahedron]. Ni2 has 8 Ni (2 at 2.49, 4 at 2.55 and 2 at 2.64 Å) and 4 Ti (2 at 2.56 and 2 at 2.59 Å) [anticuboctahedron]. The shortest Ti–Ti distance is 3.63 Å.", "Formation energy: −0.489 eV per atom, from hcp Ti (space group P6_3/mmc) and ferromagnetic fcc Ni (space group Fm-3m).", "Magnetism: no moments. No lower state came from starting with parallel spins.", "Band gap (rVV10): none, as the valence and conduction bands overlap, by at least 0.60 eV. The density of states at the Fermi level, averaged over about 0.1 eV, is 0.20 per eV per atom."]}, "run_times": {"this_calculation": ["VASP, rVV10 single point, 5 runs (16 atoms): from 2.6 min (48 k-points, spin-polarised, light settings) to 5.2 min (320 k-points) on 32 vCPUs, summing to 17 min.", "The learned potential PET-OMat, finite-difference Hessian to precondition DFT's relaxation, 2 runs (16 atoms): 8 to 11 s each on 4 vCPUs.", "VASP, rVV10 relaxation, 2 runs (16 atoms, 3 steps): 9.2 min (144 k-points) and 16 min (320 k-points) on 32 vCPUs.", "VASP, rVV10 single point with band energies (16 atoms, 320 k-points, bands at 294 k-points): 29 min on 32 vCPUs (AMD EPYC).", "Together these used 38 vCPU-hours."]}}